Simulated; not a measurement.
{"formula": "Sr2GaSiP", "space_group": "P2_1/m", "property": "point defect", "of": {"defect": "interstitial H"}, "method": {"name": "HSE06 supercell at one k-point, with the atoms held where r²SCAN+rVV10 left them after a search in PBEsol, and corrected for its size", "program": "VASP 6.6.1, with our DFT code for the band gap and the permittivities, and pydefect 0.10.1 for the correction", "known_error": "Hydrogen's levels were 0.09 eV from measured ones on average in eight semiconductors."}, "notes": ["Charges from +1 to −1 were calculated, in a supercell of 50 atoms whose images lie 10.9 Å apart. There, at one mean-value k-point, away from Γ, VASP relaxed twelve defect structures with PBEsol, and then, with r²SCAN+rVV10, the best at each charge that the defect held. A relaxation stops, often at its first step in the second functional, once it is predicted to gain under 4 meV more in the first or 8 meV in the second, and that gain is counted. One that runs out of steps may have up to 50 meV left. The size correction (after Kumagai and Oba) uses a static permittivity of 17 to 26 by axis.", "Only its likeliest places were calculated, so a lower one may have been missed. Only the nearest neighbours are listed, so longer bonds may be left out."], "caution": "Some of these results are doubtful; see the notes after them.", "structure": {"cell": {"a": 7.446, "b": 4.199, "c": 9.317, "beta": 107.5}, "sites": [["Sr", "2e", 0.1842, 0.25, 0.4029], ["Sr", "2e", 0.231, 0.25, 0.964], ["Ga", "2e", 0.5024, 0.25, 0.7344], ["Si", "2e", 0.68, 0.25, 0.3004], ["P", "2e", 0.823, 0.25, 0.8232]], "relaxed_in": "r²SCAN+rVV10", "starting_structure": "a calculated one from the Alexandria database"}, "values": {"host_band_gap_eV": 0.44, "stable_charges": [1, -1], "further_charges_may_be_stable": true, "transition_levels": [{"charges": "+1/-1", "above_valence_band_eV": 0.36, "below_conduction_band_eV": 0.08}]}, "ground_state": {"method": "r²SCAN+rVV10", "program": "our DFT code", "energy_above_hull_meV_per_atom": 102, "magnetic_order": "none"}, "notes_on_the_results": {"notes": ["VASP then ran HSE06 on two of the defect's structures and on the perfect cell, with the atoms held. Those are the states that were stable in r²SCAN or might become so, and the hybrid hasn't tested any other charge. The valence-band top is the perfect cell's highest level, moved by r²SCAN's step from its k-point to the true top, and the gap of 0.4 eV is HSE06's by our DFT code.", "As the Fermi level rises through the gap, the defect's charge goes from +1 to −1. (+1/−1) lies 0.36 eV above the valence-band top and 0.08 eV below the conduction-band bottom. It takes more than one electron at once, but there the charge 0 lies 0.07 eV higher by a hydrogen-like estimate, so near that a negative U isn't shown.", "Counting from the valence-band top, the study from r²SCAN+rVV10's energies, in the same gap, has (+1/−1) at 0.30 eV.", "At a charge of +1, it has 1 Si at 1.56 Å. At a charge of −1, it has 1 Ga at 1.69 Å and 3 Sr at 2.35 to 2.56 Å.", "The level (+1/−1) lies so near the conduction-band bottom that the charge −1 may not be stable.", "The remaining notes are on the crystal's structure and ground state.", "In r²SCAN+rVV10, a gap as narrow as this crystal's is often half the real one, or less."]}, "run_times": {"this_property": ["Our DFT code, r²SCAN single point, 2 runs (10 atoms): 6 s (36 k-points) and 14 s (144 k-points) on 4 vCPUs (AMD EPYC).", "Our DFT code, r²SCAN single point with band energies (10 atoms, 90 k-points, bands at 157 k-points): 9 s on 16 vCPUs (AMD EPYC).", "Our DFT code, r²SCAN single point with band energies, 2 runs (10 atoms): 15 s (90 k-points, bands at 35 k-points) and 36 s (72 k-points, bands at 4 k-points) on 4 vCPUs.", "Our DFT code, HSE06 single point with band energies, 4 runs (10 atoms, 70 k-points): from 1.9 min (bands at 4 k-points) to 9.0 min (bands at 8 k-points) on 16 vCPUs, summing to 18 min.", "Our DFT code, r²SCAN DFPT Γ-point phonons, permittivity and Born charges with their ground state (10 atoms, 144 k-points, further k-points of its own for the field's response): 3.4 min on 16 vCPUs (AMD EPYC).", "pydefect, finite-size charge corrections, 14 runs: 2 to 3 s each on 4 vCPUs (AMD EPYC), summing to 30 s.", "Its runs, timed or not, include those on the perfect crystal, and the semilocal search for the defect's structures."]}}